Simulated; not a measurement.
{"formula": "Cs2CaPuO6", "space_group": "Fm-3m", "property": "refractive index and optical absorption", "method": {"name": "r²SCAN with spin–orbit coupling, by independent particles, with the shift that would give HSE06's gap without the coupling, and without excitons, local fields or phonons", "program": "dft", "known_error": "In our tests it missed 15 measured gaps of compounds of Tl, Pb or Bi by 0.4 eV on average, mostly too low, and eight refractive indices were 4% too high."}, "notes": ["Each transition is smeared by 0.1 eV, which limits how well an onset is placed.", "The remaining notes are on the crystal's structure and ground state.", "The ground state's two gaps alone don't show whether spin–orbit coupling has inverted the bands.", "Where empty 5f levels set the gap, that in r²SCAN can be far narrower than a hybrid functional's, and we haven't tested it against measurement.", "With spin–orbit coupling a gap in r²SCAN is usually too narrow, unless the bands are inverted, so it needn't be nearer the real one than the gap without."], "caution": "Some of these results are doubtful; see the notes after them.", "values": {"refractive_index_at_long_wavelengths": 2.12, "electronic_permittivity": 4.48, "refractive_index_at_589_nm": 2.24, "abbe_number": null, "onset_of_direct_absorption_at_1_per_μm_eV": 2.03, "onset_above_band_gap_eV": 0.0, "onset_of_direct_absorption_at_10_per_μm_eV": 3.72, "direct_absorption_at_589_nm_per_μm": 5.8, "efficiency_of_an_ideal_solar_cell_0.5_μm_thick_by_direct_absorption_percent": 20.5}, "structure": {"cell": {"a": 8.826}, "sites": [["Cs", "8c", 0.25, 0.25, 0.25], ["Ca", "4a", 0, 0, 0], ["Pu", "4b", 0.5, 0.5, 0.5], ["O", "24e", 0.2761, 0, 0]], "relaxed_in": "r²SCAN", "starting_structure": "a calculated one from the Alexandria database"}, "ground_state": {"method": "r²SCAN", "program": "dft", "energy_above_hull_meV_per_atom": 88, "magnetic_order": "none"}, "notes_on_the_results": {"notes": ["Every transition is moved up by 1.73 eV, which without the coupling would make the least direct gap 2.37 eV, as in HSE06. The coupling narrows r²SCAN's least direct gap by 0.34 eV, to 0.30 eV, which the shift makes 2.03 eV. It narrows r²SCAN's band gap by 0.32 eV, and the same change turns the 2.35 eV in HSE06 into 2.03 eV.", "The absorption at 589 nm is rough: near that height above the edge, a sum on this k-mesh without the coupling can give over three times the converged absorption. The absorption that is given below without the coupling is the converged one.", "Up to 9 eV, the mean ε₂, smoothed by 0.1 eV, has 6 peaks, of which the lowest in energy and the most prominent are 1.2 at 2.6 eV, 7.1 at 4.0 eV, 5.6 at 7.4 eV and 6.0 at 8.6 eV.", "Light of 589 nm lies above the direct gap, so the index there is the real part of a complex one, which we haven't tested and which can change fast with the wavelength. The index doesn't rise from 656 nm to 486, where it is 2.37 and 2.31, so it has no Abbe number.", "Sunlight (AM1.5G) offers 13.9 mA/cm² above the band gap of 2.03 eV, of which a film 500 nm thick on a mirror, with no reflection at its front, absorbs 12.9. With only the radiative loss of a perfect absorber with that gap, a film's efficiency would be 20.5%. That is as uncertain as the absorption near the edge.", "Without the coupling, by the same functional and shift, absorption would reach 1 per μm at 2.39 eV, which is 0.04 eV above its band gap of 2.35 eV; the index at 589 nm would be 2.24; a film's efficiency would be 9.8%.", "The shift exceeds the unshifted direct gap with the coupling, so the strength of the absorption near the edge is uncertain. r²SCAN misplaces the f levels of Pu, so the transitions from or to them are unreliable.", "HSE06's own gap with the coupling is 1.87 eV, where this spectrum takes 2.03."]}, "run_times": {"this_property": ["HSE06 single point with band energies (10 atoms, 5×5×5 k-mesh, bands at 5 k-points): 85 s on 16 vCPUs (Intel Xeon).", "r²SCAN+SOC single point with band energies (10 atoms, 5×5×5 k-mesh, with a search for the band edges over many further k-points): 27 s on 16 vCPUs (Intel Xeon).", "r²SCAN+SOC ground state and band symmetries (10 atoms, 4×4×4 k-mesh): 23 s on 16 vCPUs (Intel Xeon).", "r²SCAN+SOC single point with independent-particle optics (10 atoms, 6×6×6 k-mesh, 30×30×30 k-mesh for the optics, 104 empty bands): 70 min on 16 vCPUs (Intel Xeon).", "r²SCAN single point with independent-particle optics (10 atoms, 6×6×6 k-mesh, 30×30×30 k-mesh for the optics, 52 empty bands): 3.2 min on 16 vCPUs (Intel Xeon).", "r²SCAN single point with independent-particle optics (10 atoms, 6×6×6 k-mesh, 52 empty bands, k·p interpolation between the k-points): 2.3 min on 4 vCPUs (Intel Xeon).", "Together these used 20 vCPU-hours."]}}